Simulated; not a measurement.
{"step": "(EtCp)* → cyclo[C(CH2CH2)CHCHCHCH]* + H*", "abbreviations": {"EtCp": "ethylcyclopentadienyl, C7H9"}, "face": "RuAl(110)", "about": "Part of a network of reactions for the thermal atomic layer deposition of RuAl on itself. The slab was cut from the crystal at rev-vdW-DF2's lattice (a = 2.993 Å), and is 6.3 Å thick, with its lowest 50% of atoms held and Al and Ru outermost. In rev-vdW-DF2 its surface energy is 42% above that of the lowest face that was tried, (100), at chemical potentials midway between those of the film's equilibria with its two neighbouring solids. In rev-vdW-DF2's tests of this slab with Cl, CO and an adatom, a finer k-mesh than the energies' moved an energy of adsorption by up to 0.007 eV (0.4%), a wider cell (where the site was the same) by 0.01 eV (0.6%), and more held layers by 0.05 eV (2.7%), where the percentages are of those energies' mean size. The clean slab has no moment in rev-vdW-DF2, but r²SCAN+rVV10 has a magnetic state that is 1 meV an atom lower, which isn't used.", "method": "Plane-wave PAW DFT in our DFT code. rev-vdW-DF2 made the structures and vibrations, from starts that learned potentials proposed, and r²SCAN+rVV10, optB88-vdW and RPBE are single points on those structures. optB88-vdW is close kin to rev-vdW-DF2, so their agreement shows little, and RPBE has no dispersion, so it binds large fragments too weakly. A star marks what is adsorbed. Each fragment is alone in its cell on a clean face, where a film that grows is crowded and rough. Energies are electronic, with no zero-point energy unless they say so. The slab is Al32Ru32, with its lowest 32 atoms held, in a cell of 1.01 nm² by 25 Å, with a dipole correction. Its k-mesh is 2×2 shifted for structures and 3×3 for energies, which are extrapolated from a Gaussian smearing of 0.2 eV. Each energy had a search for lower electronic states. rev-vdW-DF2's also tested for a magnet, and the other methods have spin only where it found one. Wavenumbers are with the slab held still, so by the reduced mass the stretch of a bond to one of its atoms is too low, by up to about half where that atom is much the lighter. Reactants and products are each at their lowest found, and apart, from runs that aren't among those timed here. Atoms count as bonded within 1.22 times the sum of their covalent radii plus 0.1 Å, and hollows of different stacking aren't told apart.", "search": "The learned potential PET-MAD began 18 scans and 40 guesses with the bonds half made, and refined the lowest, which it also tried at 24 other places. Another learned potential climbed from 32 copies of the lowest tops. DFT tried 4 of the lowest paths, and a lower one may exist. Moves between sites and conformers are taken to be faster than the step. One calculator jumped between all these structures, which is the likely cause of any warning on its trajectory's energy.", "known_errors": ["Against 15 barriers of small molecules on Ru, Rh, Ir and NiAl, derived from measurements (three are those of functionals that match molecular beams, one of them RPBE), the mean absolute error was 0.41 eV (46% of the mean size) in rev-vdW-DF2, 0.50 (55%) in r²SCAN+rVV10, 0.35 (39%) in optB88-vdW and 0.16 (18%) in RPBE. On average rev-vdW-DF2 put the 7 from the gas 0.56 eV (77%) too low, the 5 splittings on the surface 0.29 eV (31%) too low and the 3 recombinations 0.28 eV (22%) too high. In rev-vdW-DF2, 29 differences between them of over 0.2 eV (0.87 on average) were 58% off, and 86% had the right sign. So rev-vdW-DF2 missed our pass mark (0.2 eV and 25%, with differences under 50% off and 85% right in sign). RPBE met it. Trends between faces are barely tested. No measured case had a halogen, a precursor or a large ligand, or was on Mo or a silicide.", "A random 162 steps were searched again on PET-MAD alone, about three times as hard and from another seed. In rev-vdW-DF2 its top was over 0.1 eV lower (about 14% of a typical barrier) in 24, and that much higher in 11. Only 10 of the lower ones were converged saddles that lead to the products, and those were at most 0.5 eV lower.", "As a test of the program alone, VASP made r²SCAN+rVV10 single points on the same structures for 1099 steps of smaller fragments without spin. Its barriers differed from our DFT code's by a mean 0.004 eV (0.6% of their mean size), and by at most 0.03."], "outcome": "The top is a saddle that was converged on DFT's forces, with a negative curvature along its mode. DFT relaxations from its two sides gave the structures before and after it. Those could stop at 0.05 eV/Å, so either may be a shelf and no true minimum.", "top_above_the_reactants_eV": {"rev-vdW-DF2": 0.5, "r²SCAN+rVV10": 0.47, "optB88-vdW": 0.6, "RPBE": 0.68, "range": "0.21 eV, 37% of their mean size (0.13 eV without RPBE)"}, "reaction_energy_eV": {"rev-vdW-DF2": -0.24, "r²SCAN+rVV10": -0.39, "optB88-vdW": -0.11, "RPBE": 0.03, "range": "0.42 eV, 218% of their mean size (0.28 eV without RPBE)", "signs": "too near zero to tell"}, "rates": {"about": "By transition-state theory, at kT/h over the highest in free energy of the top and the two sides, with no tunnelling, diffusion or count of equivalent paths. Where two fragments meet, a constant is per site, and is to be multiplied by both coverages. The adsorbate's atoms vibrate harmonically on a rigid slab, with imaginary modes and those under 50 cm⁻¹ raised to that, which understates the entropy of what is loosely bound.", "°C": [200, 300, 400], "forward": {"rev-vdW-DF2_zero_point_change_to_the_top_eV": -0.14, "rev-vdW-DF2_prefactor_over_the_top_at_300_°C_per_s": "1.9e+12", "log10_rate_constant_per_s": {"rev-vdW-DF2": [8.4, 9.1, 9.6], "r²SCAN+rVV10": [8.7, 9.4, 9.8], "optB88-vdW": [7.4, 8.2, 8.9], "RPBE": [6.4, 7.5, 8.3], "range": [2.3, 1.9, 1.5], "range_without_RPBE": [1.3, 1.2, 0.9]}}, "backward": {"rev-vdW-DF2_zero_point_change_to_the_top_eV": 0.03, "rev-vdW-DF2_prefactor_over_the_top_at_300_°C_per_s": "9.3e+12", "log10_rate_constant_per_s": {"rev-vdW-DF2": [4.8, 6.2, 7.3], "r²SCAN+rVV10": [3.5, 5.2, 6.4], "optB88-vdW": [5.1, 6.5, 7.5], "RPBE": [5.7, 7.0, 7.9], "range": [2.2, 1.8, 1.5], "range_without_RPBE": [1.6, 1.3, 1.1]}}}, "in_rev-vdW-DF2": {"apart": {"(EtCp)*": "C to 1 Ru (×3); C to 1 Al and 1 Ru (×2)", "cyclo[C(CH2CH2)CHCHCHCH]*": "C to 2 Ru; H to 1 Ru; C to 1 Al and 1 Ru (×2); C to 1 Ru (×3)", "H*": "H to 2 Ru"}, "along_the_path": {"before": {"eV_against_the_top_on_the_structures_mesh": -0.47, "parting_C1–H3_Å": 1.13, "bonded": "C to 1 Ru (×3); C to 1 Al and 1 Ru (×2)"}, "top": {"eV_against_the_top_on_the_structures_mesh": 0.0, "parting_C1–H3_Å": 1.55, "bonded": "C to 1 Ru (×4); H to 1 Ru; C to 1 Al and 1 Ru (×2)"}, "after": {"eV_against_the_top_on_the_structures_mesh": -0.54, "parting_C1–H3_Å": 2.44, "bonded": "C to 1 Ru (×3); H to 2 Ru; C to 1 Al and 1 Ru (×3)"}}, "at_the_top": {"bonds_to_the_slab_Å": {"C1–Ru(s)": [2.35], "H3–Ru(s)": [1.68], "C8–Ru(s)": [2.31], "C8–Al(s)": [2.43], "C9–Ru(s)": [2.32], "C9–Al(s)": [2.39], "C11–Ru(s)": [2.12], "C13–Ru(s)": [2.37], "C15–Ru(s)": [2.14]}, "own_bonds_Å": {"C1–C5": 1.53, "C5–C8": 1.52, "C8–C9": 1.52, "C9–C11": 1.45, "C11–C13": 1.44, "C8–C15": 1.46, "C13–C15": 1.49}, "bader_charge_e": -0.94, "bader_charges_e": {"C1": -0.16, "C5": 0.06, "C8": -0.23, "C9": -0.3, "C11": -0.1, "C13": -0.21, "C15": -0.12}, "work_function_eV": {"clean": 4.91, "with_it": 4.03}, "d_band_centre_of_the_bonded_atoms_when_clean_eV": -0.83, "largest_move_of_a_slab_atom_Å": 0.22, "wavenumbers_cm-1": "962i 110 129 135 205 263 282 292 358 390 407 493 541 586 623 739 751 758 777 793 842 868 890 934 955 1002 1022 1037 1099 1118 1164 1199 1232 1285 1296 1322 1355 1403 1409 1771 2847 2920 2956 2996 3014 3041 3051 3101", "structure_Å": "C1 0.00 0.00 2.37; H2 -0.85 -0.16 3.04; H3 -0.81 -0.81 1.33; H4 0.28 1.06 2.46; C5 1.14 -0.93 2.77; H6 0.82 -1.99 2.71; H7 1.37 -0.74 3.84; C8 2.45 -0.80 2.00; C9 3.13 0.56 1.98; H10 2.58 1.47 2.26; C11 4.53 0.41 2.31; H12 5.16 1.16 2.79; C13 4.81 -0.99 2.15; H14 5.75 -1.44 2.47; C15 3.53 -1.76 2.12; H16 3.43 -2.65 2.74; Ru(s) -0.59 0.32 0.11; Al(s) 1.97 0.34 -0.09; Ru(s) 2.86 -2.06 0.11; Ru(s) 4.58 0.34 0.19"}}, "run_times": ["a search for a fragment's poses with the learned potential PET-MAD (80 atoms): 994 s on 16 vCPUs (Intel Xeon).", "a search for a step's saddles with the learned potential PET-MAD (80 atoms): 448 s on 16 vCPUs (AMD EPYC).", "rev-vdW-DF2 search for a saddle and its ends in our DFT code, with the learned potential PET-MAD choosing the steps, 2 runs (80 atoms): 294 to 643 s each on 16 vCPUs (AMD EPYC).", "rev-vdW-DF2 relaxation of a slab in our DFT code (64 atoms): 22 s on 16 vCPUs (AMD EPYC).", "rev-vdW-DF2 single point on a slab in our DFT code, with a search for lower electronic states, 3 runs (64 to 80 atoms): 15 to 615 s each on 16 vCPUs (AMD EPYC, Intel Xeon).", "r²SCAN+rVV10 single point on a slab in our DFT code, with a search for lower electronic states, 2 runs (64 to 80 atoms): 202 to 330 s each on 16 vCPUs (Intel Xeon).", "optB88-vdW single point on a slab in our DFT code, with a search for lower electronic states, 2 runs (64 to 80 atoms): 29 to 124 s each on 16 vCPUs (AMD EPYC, Intel Xeon).", "RPBE single point on a slab in our DFT code, with a search for lower electronic states, 2 runs (64 to 80 atoms): 24 to 28 s each on 16 vCPUs (AMD EPYC).", "searches for saddles and their ends with a learned potential, and not DFT (80 atoms): 7 s on one shared H100.", "rev-vdW-DF2 force constants of an adsorbate by finite differences in our DFT code, 3 runs (80 atoms): 538 to 1,048 s each on 16 vCPUs (AMD EPYC, Intel Xeon)."]}